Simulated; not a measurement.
{"formula": "Fr2MnI6", "space_group": "Fm-3m", "property": "magnetic ground state among collinear orders", "method": {"name": "r²SCAN+U+rVV10 (U = 1.7 eV on Mn)", "program": "dft", "known_error": "On oxides and halides with a U in our tests, it told rightly whether a magnet has a net moment or is an antiferromagnet in 158 of 184, missed measured ordered moments by 0.3 μB on average, and gave an order to 10 of 11 that really have none."}, "notes": ["The moments are spins alone, and a site's is that within a sphere whose radius is about 0.4 of its atom's shortest bond.", "The values with spin–orbit coupling rest on a further run, with no atom moved and the spins started along c. All the others leave it out.", "The polarisation is averaged over about 0.1 eV.", "Moments that are too large can reverse the polarisation's sign, as they do in iron.", "Nearly all the compounds of Fr from which the hull is built are copies of like elements' compounds, so a missing competing phase is likelier than usual."], "caution": "Some of these results are doubtful; see the notes after them.", "structure": {"cell": {"a": 11.406}, "sites": [["Fr", "8c", 0.25, 0.25, 0.25], ["Mn", "4a", 0, 0, 0], ["I", "24e", 0.2439, 0, 0]], "relaxed_in": "r²SCAN+U+rVV10 (U = 1.7 eV on Mn)", "starting_structure": "a guess, made by putting other elements into another crystal's structure, with its cell estimated from like compounds, by learned potentials and a fit to DFT's volumes"}, "values": {"magnetic_order": "ferromagnetic", "kind_of_order_is_decided_in_this_method": false, "net_moment_μB_per_formula_unit": 3.03, "magnetisation_T": 0.095, "site_moments_μB": {"Mn": 4.16, "I": -0.15}, "spin_polarisation_at_fermi_level_percent": 65, "with_spin_orbit": {"sizes_of_spin_moments_μB": {"Mn": 4.2}, "net_spin_moment_μB_per_formula_unit": 3.44}, "without_it_on_the_same_k_points": {"sizes_of_spin_moments_μB": {"Mn": 4.15}, "net_spin_moment_μB_per_formula_unit": 3.15}, "list_of_orders": [{"order": "parallel spins", "energy_meV_per_magnetic_atom": 0}, {"order": "spins opposed in 1/4 of the Mn–Mn pairs at 8.07 Å", "energy_meV_per_magnetic_atom": 2.2}, {"order": "spins opposed in half of the Mn–Mn pairs at 8.07 Å", "energy_meV_per_magnetic_atom": 25}, {"order": "spins opposed in 2/3 of the Mn–Mn pairs at 8.07 Å", "energy_meV_per_magnetic_atom": 27}]}, "ground_state": {"method": "r²SCAN+U+rVV10", "program": "dft", "energy_above_hull_meV_per_atom": 74}, "notes_on_the_results": {"notes": ["By their coarse meshes of k-points, the list's energies can be several meV off.", "The magnetic order is undecided, since the orders that were compared may have ended in different structures or states. The values are for the one that ends lowest.", "This is the lowest state found from eight collinear starts. The list's distances and energies, per Mn, are from rougher runs with fewer k-points, on the structure relaxed from parallel spins. With the two compared states relaxed and with the full k-points, the best other state of short period (spins opposed in half of the pairs at 8.07 Å) lies 39 meV per Mn higher. An order that turns over less often, as with two layers up and two down, or unevenly, as with one spin in four, lies closer to parallel spins, at +16.7 meV per Mn with the full k-points, but isn't counted as the best other state.", "The spins lie far apart for so large a coupling. So the final difference probably comes from a distortion or a state that only one of the orders reached.", "The electrons with a U may settle in several states, and this is the lowest that a search found in this cell.", "The minority spin has a gap of 2.89 eV, with the Fermi level within 0.05 eV of its lower edge.", "The crystal comes out as a metal with its U, which suits insulators: a U favours moments, and an order of charges or orbitals that would open a gap can be missed."]}}